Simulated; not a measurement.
{"material": "amorphous Hf₅₉Nb₂₃Al₁₈ oxide", "nominal_atomic_percent": {"Al": 5.95, "Hf": 19.5, "Nb": 7.6, "O": 66.94}, "how_its_cells_were_made": "The learned potential PET-MAD-S 1.6 cooled 6 melts of about 103 atoms (starting temperature 4100 to 4500 K) at 91 to 98 K/ps, with its pressure corrected to DFT's, to 45% of their starting temperature, and then to 300 K in a few ps. VASP, in r²SCAN+rVV10 without spin, then relaxed each glass's atoms and volume at 0 K. Springs kept the hot anions from pairing. So fast a quench leaves more disorder than a real glass has, and the composition may really crystallise or unmix.", "cell": "Number 5 of 6. One cell's values scatter about the glass's.", "atoms_in_the_cell": {"Al": 6, "Hf": 20, "Nb": 8, "O": 69}, "structure": {"method": "A learned potential's quench, last relaxed in r²SCAN+rVV10 by our DFT code.", "cubic_cell_side_angstrom": 10.757, "positions_angstrom": {"Al": [[8.18, 9.29, 2.32], [7.89, 7.42, 7.35], [2.62, 0.7, 7.96], [4.12, 1.99, 5.91], [5.24, 10.16, 9.2], [10.59, 10.25, 7.3]], "Hf": [[5.54, 4.63, 0.93], [6.9, 2.34, 4.73], [8.33, 9.53, 10.06], [5.11, 6.43, 7.01], [3.53, 1.5, 0.33], [0.03, 6.01, 8.93], [6.19, 3.63, 8.37], [2.89, 4.12, 8.35], [7.81, 6.46, 10.72], [1.97, 6.76, 6.46], [3.96, 6.96, 10.0], [5.02, 10.63, 3.39], [1.91, 4.28, 0.94], [7.08, 6.01, 3.69], [10.49, 1.2, 1.05], [9.51, 8.04, 4.71], [6.76, 1.12, 1.11], [4.0, 4.72, 4.37], [0.31, 2.91, 6.83], [9.28, 3.91, 2.51]], "Nb": [[8.9, 3.24, 9.98], [1.99, 2.26, 3.6], [6.67, 9.91, 6.06], [0.92, 8.94, 9.76], [0.73, 5.96, 3.42], [1.83, 9.36, 4.06], [9.96, 0.64, 4.63], [8.59, 4.75, 6.43]], "O": [[7.77, 7.79, 9.12], [9.37, 9.83, 3.54], [1.25, 6.07, 1.67], [0.64, 8.13, 3.33], [5.45, 6.15, 5.01], [10.53, 3.47, 0.88], [6.65, 10.63, 10.18], [1.18, 4.89, 7.36], [7.86, 7.87, 3.42], [3.74, 0.44, 9.37], [6.26, 8.07, 6.92], [4.7, 0.36, 1.38], [6.81, 5.48, 7.54], [8.77, 10.74, 1.01], [5.99, 10.53, 7.65], [3.15, 0.61, 6.36], [10.02, 1.7, 9.95], [8.5, 8.89, 6.34], [0.08, 9.74, 5.56], [1.79, 1.93, 1.48], [3.38, 9.39, 3.11], [10.05, 4.13, 5.55], [3.49, 1.24, 3.74], [8.13, 6.44, 5.49], [6.72, 10.19, 2.37], [6.29, 1.85, 2.94], [5.3, 2.6, 0.35], [1.82, 2.33, 8.0], [7.5, 2.29, 9.16], [4.48, 2.78, 7.63], [7.85, 4.1, 4.18], [10.06, 1.09, 6.74], [9.58, 5.9, 3.26], [2.71, 3.16, 5.21], [9.56, 1.86, 3.1], [3.7, 5.37, 0.71], [2.41, 8.18, 10.46], [1.73, 5.28, 9.79], [8.24, 8.24, 0.87], [4.66, 5.11, 8.89], [5.43, 5.01, 2.87], [9.24, 6.24, 7.58], [3.07, 3.74, 2.68], [2.89, 3.17, 10.2], [0.97, 0.32, 3.39], [3.44, 7.15, 7.97], [8.17, 2.7, 1.05], [10.43, 7.63, 10.23], [7.39, 3.23, 6.66], [3.54, 5.22, 6.44], [0.59, 4.0, 3.18], [7.68, 5.29, 1.75], [5.83, 6.55, 0.25], [0.87, 7.61, 8.01], [5.56, 0.82, 5.33], [9.39, 5.21, 10.22], [9.73, 9.75, 8.72], [0.59, 2.0, 4.99], [2.39, 6.01, 4.38], [7.03, 4.51, 10.07], [5.71, 9.19, 4.68], [1.37, 10.25, 8.21], [8.05, 0.62, 5.2], [2.47, 8.5, 5.57], [0.69, 10.35, 0.26], [9.61, 3.75, 8.08], [5.18, 3.25, 5.12], [4.97, 8.55, 9.61], [0.18, 6.78, 5.37]]}}, "density": {"method": "The volume that VASP's r²SCAN+rVV10 gave after the learned potential's quench.", "known_error": "It was 4% from the measured density (root mean square) in 45 oxide glasses and dense films.", "g_per_cm3": 7.44}, "thermal_conductivity": {"method": "Calculated by the harmonic theory of Allen and Feldman, in r²SCAN+rVV10 without spin, by our plane-wave PAW DFT code. That relaxed the cell's atoms again at its volume, to 0.003 eV/Å, and found its force constants by perturbation theory, at 500 eV and Γ. They were interpolated to 4×4×4 wavevectors, with the long-ranged forces of the Born charges. A mode's diffusivity sums its couplings to the others by the heat flux, and we gave that sum's delta function a Gaussian's standard deviation of 1.2 meV, which is four spacings of the lower half of the modes. The modes have Bose–Einstein statistics, and the structure is frozen at every temperature. Anharmonicity, the long free paths of sound waves, any electrons' heat and a film's interfaces are left out.", "known_error": "It usually reads low, and it failed its check on films. For about 55 bulk oxide glasses at room temperature, it gave a median 0.8 of the measured value, and 0.65 to 1.1 for eight in ten. About a quarter of those were measured as diffusivities, which we multiplied by our own heat capacities. For 19 oxide and nitride films the median was 0.8 too, but that range was 0.5 to 1.6, and it predicted the changes between one laboratory's films no better than assuming none. In–Zn and In–Ga–Zn oxides read 0.45 to 0.75, and no oxide of Hf or Zr could be checked. Other temperatures are nearly unchecked, and the cold values can be much lower still, as Si₃N₄'s was at 100 K.", "at_300_k_w_per_m_k": 0.843, "along_x_y_and_z_at_300_k_w_per_m_k": [0.9, 0.844, 0.786], "by_temperature_w_per_m_k": {"100 K": 0.392, "150 K": 0.554, "200 K": 0.68, "250 K": 0.774, "300 K": 0.843, "400 K": 0.932, "500 K": 0.982, "600 K": 1.01}}, "dielectric_response": {"method": "Perturbation theory in r²SCAN+rVV10 by our DFT code, on a shifted 2×2×2 mesh, with the ions' part from the harmonic modes at Γ. One soft mode can dominate that part in a cell.", "known_error": "These weren't themselves checked against measurements. In 356 oxide cells both constants were a median 2% above those of a method in VASP, whose static constant erred by about 25% against measured oxides. That one was 1.6 to 1.8 times too high for five of nine films with much La or Zr, and only 0.4 to 0.6 of the four highest measured constants, those of Nb₂O₅, SrTa₂O₆, LaLuO₃ and a bismuth borate.", "electronic_dielectric_constant": 4.37, "static_dielectric_constant": 20.5, "mean_born_charges_e": {"Al": 3.16, "Hf": 5.07, "Nb": 5.64, "O": -2.4}}, "run_times": ["r²SCAN+rVV10 relaxation, perturbation theory with a field and Allen–Feldman sums in our DFT code (103 atoms): 702 s on 16 vCPUs (AMD EPYC)."]}